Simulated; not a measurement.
{"formula": "Sr4Au3Al", "space_group": "Pmm2", "property": "relaxed structure and formation energy", "method": {"name": "r²SCAN", "program": "dft", "known_error": "On alloys and other crystals with few anions or none in our tests, it missed measured formation enthalpies by 0.05 eV per atom and volumes by 1.5% on average. Its competing phases and elements may have used any of our builds. Put on one zero, their energies agreed within 0.13 meV per atom in nine of ten, but about one magnetic run in fifty ended in another state."}, "notes": ["A learned potential took the relaxation's first steps, and DFT finished it. No distortion of lower symmetry was looked for, except any that an order of spins or orbitals brings, so the crystal may be unstable against one.", "The values with spin–orbit coupling rest on a further run, with no atom moved. All the others leave it out.", "The hull is built from a list of measured and predicted phases of these elements, in the same method. Most of those were relaxed by a learned potential and then loosely by DFT, which in a few left the potential's cell as it was.", "In our tests the cohesive energies of 22 transition metals missed by 0.4 eV per atom on average, and a compound carries its elements' errors in proportion.", "The states at the Fermi level are averaged over about 0.1 eV.", "A label such as Sr1 counts that element's sites, in the structure's order.", "The formation energy is relative to fcc Sr (ferromagnetic in r²SCAN, unlike the real metal; the moments lower that metal by about 8 meV per Sr atom), fcc Au and fcc Al.", "Our list of phases has no other structure of this formula, so none was compared."], "values": {"formation_energy_eV_per_atom": -0.65, "energy_above_hull_meV_per_atom": 39, "cohesive_energy_eV_per_atom": 3.28, "band_gap_eV": 0.0, "states_at_fermi_level_per_eV_per_atom": 0.72, "unenhanced_sommerfeld_coefficient_mJ_per_K2_per_mol_of_atoms": 1.7, "density_g_per_cm3": 6.6, "volume_Å3_per_atom": 30.44, "magnetic_order": "none", "formation_energy_with_spin_orbit_eV_per_atom": -0.657, "band_gap_with_spin_orbit_eV": 0.0, "states_at_fermi_level_with_spin_orbit_per_eV_per_atom": 0.73, "dimensions_of_bonding": 3, "is_polar": true, "nearest_neighbours_Å": {"Au–Al": 2.65, "Au–Au": 2.92, "Sr–Au": 3.22}, "neighbours": {"Sr1": "3 Au (2 at 3.22 and 1 at 3.30 Å), 4 Al at 3.40 Å and 6 Sr (4 at 4.13 and 2 at 4.16 Å)", "Sr2": "5 Au (1 at 3.23 and 4 at 3.41 Å), 2 Al at 3.25 Å and 6 Sr (4 at 4.08 and 2 at 4.16 Å)", "Sr3": "7 Au (4 at 3.31, 2 at 3.34 and 1 at 3.61 Å) and 6 Sr (2 at 3.97 and 4 at 4.08 Å)", "Sr4": "6 Au (4 at 3.30 and 2 at 3.32 Å), 1 Al at 3.65 Å and 6 Sr (2 at 3.97 and 4 at 4.13 Å)", "Au1 and Au2": "2 Au at 2.92 Å (106° apart) and 7 Sr at 3.23 to 3.34 Å", "Au3": "2 Al at 2.65 Å (123° apart) and 7 Sr (2 at 3.22, 4 at 3.41 and 1 at 3.61 Å)", "Al": "2 Au at 2.65 Å (123° apart) and 7 Sr (2 at 3.25, 4 at 3.40 and 1 at 3.65 Å)"}, "lowest_mixture_of_other_formulas": [{"formula": "Sr3Au2", "space_group": "R-3", "share_of_atoms": 0.625, "formation_energy_eV_per_atom": -0.693, "structure_is_from": "the Materials Project"}, {"formula": "SrAuAl", "space_group": "P2_13", "share_of_atoms": 0.375, "formation_energy_eV_per_atom": -0.682, "structure_is_from": "Alexandria"}], "energy_above_that_mixture_meV_per_atom": 39}, "structure": {"cell": {"a": 4.445, "b": 4.673, "c": 11.723}, "sites": [["Sr", "1a", 0, 0, 0], ["Sr", "1b", 0, 0.5, 0.2937], ["Sr", "1c", 0.5, 0, 0.5066], ["Sr", "1d", 0.5, 0.5, 0.7802], ["Au", "1a", 0, 0, 0.7188], ["Au", "1b", 0, 0.5, 0.5692], ["Au", "1c", 0.5, 0, 0.1987], ["Al", "1d", 0.5, 0.5, 0.0912]], "relaxed_in": "r²SCAN", "before_relaxation": {"source": "a calculated one from the Alexandria database", "space_group": "Pmm2", "cell": {"a": 4.455, "b": 4.655, "c": 11.917}, "sites": [["Sr", "1a", 0, 0, 0], ["Sr", "1b", 0, 0.5, 0.2943], ["Sr", "1c", 0.5, 0, 0.5082], ["Sr", "1d", 0.5, 0.5, 0.7824], ["Au", "1a", 0, 0, 0.723], ["Au", "1b", 0, 0.5, 0.5682], ["Au", "1c", 0.5, 0, 0.2024], ["Al", "1d", 0.5, 0.5, 0.0901]]}}, "notes_on_the_results": {"notes": ["No lower state came from starting with parallel or opposed spins."]}, "run_times": {"relaxation_and_ground_state": ["The learned potential PET-MAD, first guess at the structure, which DFT may not use (8 atoms): 17 s on 4 vCPUs (AMD EPYC).", "r²SCAN single point, 12 runs (8 atoms): from 12 s (128 k-points, light settings) to 41 s (128 k-points, spin-polarised, light settings) on 4 vCPUs (AMD EPYC), summing to 6.3 min.", "r²SCAN relaxation, 2 runs (8 atoms): 16 s (168 k-points, 5 steps) and 19 s (336 k-points, 6 steps) on 16 vCPUs (AMD EPYC).", "r²SCAN single point with band energies (8 atoms, 196 k-points, bands at 158 k-points): 17 s on 16 vCPUs (AMD EPYC).", "r²SCAN single point with density of states (8 atoms, 108 k-points, 864-point k-mesh for the density of states): 15 s on 16 vCPUs (AMD EPYC).", "r²SCAN+SOC single point with density of states (8 atoms, 108 k-points, 864-point k-mesh for the density of states): 41 s on 16 vCPUs (AMD EPYC).", "Together these used 55 vCPU-minutes."]}}